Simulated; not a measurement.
{"formula": "Ti2MoFe", "space_group": "Pmma", "property": "orbital make-up of the electronic states", "method": {"name": "r²SCAN, with Löwdin's projections of the states", "program": "our DFT code", "known_error": "In our tests on 61 crystals, our DFT code and VASP agreed within 0.05 eV on a centre and 1 point on a share nine times in ten, but another choice of orbitals often changes a share by 10 to 60% of itself, and typically moves a centre by 0.1 eV, or by 0.3 for an early metal's d and 0.7 for a metal's p."}, "notes": ["Our DFT code projects the states on free atoms' orbitals, made orthogonal by Löwdin's method, and our own script averages over energy, so counts and shares are approximate.", "A shell's centre is the mean energy of the middle 80% of its filled states, over all its element's atoms, and its marks are the means around their 10% and 90% points. Its count includes its share of the bonds, so a formally empty shell has one too.", "Energies are from the Fermi level, and states are counted down to −12 eV, or −17 for Ti 3d and Mo 4d. A shell may have gaps between its marks, so its centre is a mean and needn't be a level. Weight in a distant band can pull a mark far out, and the centre too.", "Densities of states are of both spins, and are converged to about 5%, except beside narrow peaks and in dips. Those at the Fermi level are averaged over about 0.1 eV, so beside a steep edge they take in its tail.", "The rest of the states lies in shells that aren't named, such as most elements' outer s, or in no orbital, as between the atoms. Most metals' empty p shells aren't projected on, so their neighbours' counts and shares take in part of that weight.", "The remaining notes are on the crystal's structure and ground state.", "r²SCAN puts the magnetic metals Cr, Fe and Co too low in energy beside many of their compounds, so one that has been made can seem unstable, most of all where that element is among its competing phases.", "r²SCAN can give a metal moments that are too large, or that the real one lacks, and can choose the wrong order."], "structure": {"cell": {"a": 4.302, "b": 3.092, "c": 8.805}, "sites": [["Ti", "2e", 0.25, 0, 0.1148], ["Ti", "2e", 0.25, 0, 0.6344], ["Mo", "2f", 0.25, 0.5, 0.3707], ["Fe", "2f", 0.25, 0.5, 0.8813]], "relaxed_in": "r²SCAN", "starting_structure": "a calculated one from the Alexandria database"}, "values": {"filled_shells": {"Ti 3d": {"electrons_per_atom": 2.9, "centre_eV": -1.63, "lower_mark_eV": -3.4, "upper_mark_eV": -0.3}, "Mo 4d": {"electrons_per_atom": 5.5, "centre_eV": -1.77, "lower_mark_eV": -3.4, "upper_mark_eV": -0.4}, "Fe 3d": {"electrons_per_atom": 6.8, "centre_eV": -2.03, "lower_mark_eV": -3.3, "upper_mark_eV": -0.5}}, "states_at_the_fermi_level_per_eV_per_atom": 0.99, "mean_states_per_eV_per_atom_in_ranges_from_the_fermi_level": {"−1.5 to 0 eV": 1.39, "−0.3 to 0 eV": 1.3, "0 to 0.3 eV": 0.81, "0 to 1.5 eV": 0.72}, "shares_at_the_fermi_level_percent": {"Ti 3d": 36, "Mo 4d": 28, "Fe 3d": 21, "the rest": 15}, "states_at_the_fermi_level_per_eV_per_atom_of_its_element": {"Ti 3d": 0.71, "Mo 4d": 1.11, "Fe 3d": 0.81}}, "ground_state": {"method": "r²SCAN", "program": "our DFT code", "energy_above_hull_meV_per_atom": 86, "magnetic_order": "antiferromagnetic"}, "notes_on_the_results": {"notes": ["Within 1.5 eV of the Fermi level the density of states, per eV and atom and averaged over about 0.1 eV, is highest (1.55) at −1.20 eV. Within 1.5 eV of the Fermi level it is lowest (0.57) at +0.35 eV."]}, "run_times": {"this_property": ["Our DFT code, r²SCAN single point with density of states, 2 runs (16 atoms, 264 k-points, 1,260-point k-mesh for the density of states, spin-polarised): 3.8 to 8.4 min each on 16 vCPUs (Intel Xeon)."]}}